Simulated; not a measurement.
{"material": "amorphous Al₀.₉B₀.₁O₁.₅ on 4H-SiC", "family": "amorphous insulators on GaN and silicon carbide", "design": {"channel": "4H-SiC", "host": "Al", "guest": "B", "share": 0.1, "nitrogen": 0}, "what": "one cell of amorphous Al₀.₉B₀.₁O₁.₅", "formula": "Al45B5O75", "method": "Quenched from the melt with the learned potential PET-MAD, which also gave the vibrations, and relaxed with its cell in r²SCAN (our DFT code). The gap with vibrations is from one snapshot, so its difference from the gap at rest is noisy. A gap is at Γ. It passes over one filled level for every 20 anions, and up to as many empty ones that are spread over fewer than ten atoms. Our DFT code is version 0.2.0, and VASP is version 6.6.1, in our patched build r10. PET-MAD gives forces in two ways, as the gradient of its energy and by a quicker direct prediction, which needn't agree with it. This cell was quenched with the gradient, and the glasses in the method's own check against measurements with the direct forces. The optical permittivity is from r²SCAN in VASP.", "check_against_measurements": {"summary": "Barriers for holes were compared with 18 photoemission values from three groups, mostly of simple oxides on GaN. A change of insulator within one group's values was 0.63 eV off, against 1.03 eV for predicting no change, but among the metal oxides alone it was hardly better than predicting no change. Barriers for electrons failed the same check (1.6 eV off, no better than no change), and oxynitrides, the interface's own dipole and the other properties are unchecked.", "properties": {"barrier for holes": {"bar": "missed, with an error in a change of 0.63 eV, where 0.5 was allowed and predicting no change gives 1.03", "least_change_taken_as_resolved": "0.65 eV"}}, "failed": {"barrier for electrons": "an error in a change of 1.63 eV, against a bar of 0.50 and 1.60 for predicting no change"}}, "known_limit": "Against 12 measured cases on GaN and SiC, ten of this method's conduction edges were within about 0.8 eV, as often high as low. MgO's was about 3 eV too low, and that of an oxide of Al and Ti 1.5 eV too high. So a change in the barrier for electrons between insulators was no better than predicting none.", "caveats": ["By our own rule, a cell is partly crystallised if its cations' strongest Bragg peak is over half a perfect crystal's. Glassy ones have 0.15 to 0.4 of it, and some lie between.", "The hybrid's gaps of these glasses can miss those of real films by about 2 eV either way. Silica's is 9.9 eV against a measured 8.9 (Afanas'ev and Stesmans, 2000), and MgO's barriers on GaN are 2.3 eV for holes and 0.1 for electrons, against a measured 1.2 and 2.8 (Supardan and colleagues, 2019)."], "quench_ps": 13.8, "partly_crystallised": false, "density_g_cm3": 2.881, "optical_permittivity_zz": 2.652, "gap_ev": {"r2scan": 4.349, "hse06": 5.442, "dielectric_dependent_pbe0": 7.478, "dielectric_dependent_pbe0_with_vibrations": 7.245}, "cations": {"Al": {"anions_around": 4.467, "median_bond_angstrom": 1.808}, "B": {"anions_around": 3.2, "median_bond_angstrom": 1.388}}, "largest_force_left_ev_angstrom": 0.033, "structure_from_learned_potential": {"lattice_angstrom": [[11.254, 0.0, 0.0], [0.0, 11.254, 0.0], [0.0, 0.0, 11.254]], "sites_fractional": [["O", 0.9405, 0.5397, 0.8978], ["O", 0.5218, 0.6106, 0.7301], ["B", 0.2727, 0.1361, 0.7518], ["O", 0.238, 0.4693, 0.1838], ["Al", 0.9955, 0.0579, 0.0211], ["O", 0.3303, 0.3485, 0.0017], ["O", 0.8429, 0.9513, 0.6729], ["Al", 0.4482, 0.2336, 0.6121], ["Al", 0.8034, 0.8701, 0.1119], ["O", 0.4301, 0.0416, 0.3061], ["O", 0.0122, 0.0783, 0.1901], ["O", 0.588, 0.5773, 0.1471], ["Al", 0.1223, 0.1674, 0.2549], ["Al", 0.2677, 0.9842, 0.9607], ["O", 0.849, 0.0129, 0.0678], ["Al", 0.4442, 0.9004, 0.7928], ["O", 0.7391, 0.8209, 0.9777], ["B", 0.459, 0.6315, 0.403], ["O", 0.3961, 0.149, 0.4888], ["Al", 0.7007, 0.156, 0.4282], ["O", 0.8065, 0.3582, 0.7501], ["O", 0.5108, 0.7238, 0.349], ["O", 0.7844, 0.1737, 0.2941], ["Al", 0.5195, 0.7313, 0.6222], ["O", 0.5669, 0.2052, 0.923], ["O", 0.0935, 0.5422, 0.7317], ["Al", 0.3207, 0.3251, 0.1628], ["O", 0.8072, 0.6006, 0.7276], ["O", 0.4069, 0.5409, 0.3453], ["O", 0.2314, 0.9286, 0.5211], ["O", 0.586, 0.9564, 0.7223], ["Al", 0.3487, 0.47, 0.9089], ["Al", 0.6937, 0.934, 0.613], ["O", 0.259, 0.1285, 0.8917], ["O", 0.966, 0.5501, 0.263], ["O", 0.95, 0.1893, 0.6595], ["Al", 0.2246, 0.3874, 0.6933], ["Al", 0.1957, 0.2558, 0.9677], ["O", 0.1474, 0.7104, 0.136], ["O", 0.9787, 0.9261, 0.475], ["Al", 0.8526, 0.6924, 0.9623], ["O", 0.2083, 0.2148, 0.1314], ["Al", 0.6514, 0.3866, 0.4677], ["B", 0.0743, 0.2, 0.6555], ["O", 0.2554, 0.8715, 0.3143], ["O", 0.4006, 0.8209, 0.661], ["Al", 0.266, 0.8221, 0.1723], ["O", 0.3476, 0.4688, 0.7577], ["Al", 0.7635, 0.3158, 0.2145], ["O", 0.5153, 0.7577, 0.8744], ["Al", 0.7857, 0.492, 0.8391], ["O", 0.3383, 0.9459, 0.0963], ["Al", 0.5871, 0.8486, 0.981], ["Al", 0.2516, 0.5996, 0.1004], ["O", 0.1463, 0.4838, 0.3875], ["O", 0.5848, 0.2558, 0.3837], ["O", 0.4517, 0.2406, 0.1742], ["O", 0.6939, 0.0166, 0.4856], ["O", 0.2232, 0.5596, 0.9531], ["O", 0.4601, 0.6244, 0.5269], ["O", 0.1464, 0.1229, 0.7078], ["Al", 0.6273, 0.4913, 0.027], ["Al", 0.0523, 0.8865, 0.8618], ["O", 0.5664, 0.1987, 0.7071], ["O", 0.9305, 0.4276, 0.5043], ["O", 0.6677, 0.7757, 0.5936], ["Al", 0.6666, 0.2796, 0.8112], ["Al", 0.0847, 0.4408, 0.2349], ["O", 0.321, 0.3093, 0.3285], ["O", 0.8808, 0.2856, 0.1174], ["O", 0.0283, 0.8047, 0.3102], ["Al", 0.8741, 0.0798, 0.7595], ["B", 0.9821, 0.3033, 0.0595], ["O", 0.0523, 0.4026, 0.0735], ["Al", 0.8449, 0.5294, 0.3906], ["Al", 0.9706, 0.873, 0.6204], ["Al", 0.2575, 0.9063, 0.6738], ["O", 0.4785, 0.5571, 0.9353], ["O", 0.8989, 0.7423, 0.1075], ["O", 0.5211, 0.3808, 0.5703], ["O", 0.7218, 0.5259, 0.5136], ["B", 0.5065, 0.6384, 0.8483], ["O", 0.831, 0.6918, 0.416], ["O", 0.9349, 0.7236, 0.614], ["Al", 0.0917, 0.4922, 0.8843], ["Al", 0.8631, 0.3269, 0.611], ["O", 0.3451, 0.0377, 0.7147], ["Al", 0.8901, 0.8322, 0.3774], ["Al", 0.3173, 0.0215, 0.4187], ["O", 0.319, 0.2477, 0.7081], ["O", 0.604, 0.0709, 0.1302], ["O", 0.3642, 0.7006, 0.1377], ["Al", 0.8585, 0.0639, 0.217], ["O", 0.2984, 0.4405, 0.5557], ["O", 0.6504, 0.4167, 0.8822], ["O", 0.7519, 0.4198, 0.3273], ["O", 0.7497, 0.2692, 0.5263], ["O", 0.1159, 0.9456, 0.9981], ["O", 0.9638, 0.7568, 0.8623], ["O", 0.1131, 0.302, 0.5945], ["O", 0.7449, 0.1336, 0.8169], ["Al", 0.5885, 0.0827, 0.823], ["Al", 0.0674, 0.3724, 0.4585], ["Al", 0.2977, 0.4473, 0.3993], ["O", 0.5114, 0.9744, 0.921], ["Al", 0.1247, 0.9135, 0.394], ["O", 0.154, 0.3527, 0.843], ["O", 0.741, 0.586, 0.9651], ["O", 0.1001, 0.879, 0.7106], ["O", 0.8133, 0.9151, 0.2663], ["O", 0.29, 0.8773, 0.849], ["O", 0.0302, 0.2127, 0.9882], ["O", 0.9661, 0.0185, 0.8649], ["Al", 0.4327, 0.4986, 0.628], ["Al", 0.5696, 0.2125, 0.076], ["O", 0.0548, 0.299, 0.3153], ["O", 0.1718, 0.0735, 0.3669], ["Al", 0.781, 0.66, 0.5793], ["Al", 0.9664, 0.6356, 0.7455], ["Al", 0.4447, 0.2039, 0.3356], ["Al", 0.4827, 0.9843, 0.1697], ["Al", 0.0094, 0.6929, 0.2064], ["Al", 0.512, 0.6961, 0.1954], ["O", 0.5562, 0.8406, 0.1358], ["O", 0.6541, 0.3444, 0.1069]]}, "structure_after_r2scan": {"lattice_angstrom": [[11.297, 0.064, 0.106], [0.064, 11.106, 0.224], [0.106, 0.224, 11.343]], "sites_fractional": [["O", 0.9434, 0.5112, 0.8794], ["O", 0.5241, 0.6108, 0.7284], ["B", 0.27, 0.1375, 0.7513], ["O", 0.2389, 0.4684, 0.1791], ["Al", 0.9969, 0.0568, 0.0212], ["O", 0.3353, 0.3457, 0.0012], ["O", 0.8471, 0.9484, 0.6743], ["Al", 0.4464, 0.2367, 0.6146], ["Al", 0.7862, 0.8856, 0.1185], ["O", 0.4252, 0.0398, 0.314], ["O", 0.0168, 0.075, 0.1909], ["O", 0.586, 0.5757, 0.1417], ["Al", 0.1234, 0.1637, 0.2547], ["Al", 0.2699, 0.9769, 0.9596], ["O", 0.8482, 0.0249, 0.0725], ["Al", 0.444, 0.9031, 0.788], ["O", 0.7287, 0.8376, 0.9817], ["B", 0.4595, 0.6387, 0.4026], ["O", 0.3986, 0.1531, 0.4929], ["Al", 0.703, 0.1574, 0.4283], ["O", 0.7985, 0.357, 0.7442], ["O", 0.5148, 0.728, 0.3429], ["O", 0.7888, 0.1774, 0.2955], ["Al", 0.5234, 0.7334, 0.6199], ["O", 0.5744, 0.2024, 0.9295], ["O", 0.1048, 0.539, 0.73], ["Al", 0.3234, 0.3242, 0.1624], ["O", 0.8071, 0.5985, 0.7256], ["O", 0.4058, 0.5506, 0.3457], ["O", 0.2338, 0.9241, 0.524], ["O", 0.5881, 0.9599, 0.7242], ["Al", 0.3501, 0.4686, 0.904], ["Al", 0.6982, 0.9339, 0.6179], ["O", 0.2622, 0.1251, 0.892], ["O", 0.9643, 0.5513, 0.2588], ["O", 0.9494, 0.1896, 0.6597], ["Al", 0.2187, 0.4007, 0.6929], ["Al", 0.2038, 0.2516, 0.9702], ["O", 0.1408, 0.7087, 0.1281], ["O", 0.9852, 0.9214, 0.4742], ["Al", 0.8354, 0.7136, 0.9679], ["O", 0.2121, 0.2142, 0.134], ["Al", 0.6503, 0.3888, 0.4651], ["B", 0.0732, 0.2029, 0.6585], ["O", 0.2527, 0.8467, 0.3163], ["O", 0.4048, 0.8237, 0.6603], ["Al", 0.2585, 0.8158, 0.1726], ["O", 0.3493, 0.4699, 0.7542], ["Al", 0.7669, 0.3219, 0.2151], ["O", 0.52, 0.7573, 0.8717], ["Al", 0.7903, 0.4884, 0.8396], ["O", 0.3316, 0.9457, 0.101], ["Al", 0.5745, 0.8498, 0.9821], ["Al", 0.248, 0.5998, 0.0905], ["O", 0.1461, 0.4836, 0.3821], ["O", 0.5868, 0.2573, 0.3818], ["O", 0.4549, 0.2378, 0.1759], ["O", 0.6981, 0.016, 0.4881], ["O", 0.2236, 0.56, 0.9463], ["O", 0.4619, 0.6313, 0.5254], ["O", 0.1435, 0.1243, 0.715], ["Al", 0.6307, 0.4904, 0.0263], ["Al", 0.049, 0.8806, 0.8659], ["O", 0.5592, 0.2062, 0.715], ["O", 0.9296, 0.4255, 0.4989], ["O", 0.672, 0.7767, 0.5942], ["Al", 0.6658, 0.2813, 0.8128], ["Al", 0.0861, 0.4432, 0.232], ["O", 0.3262, 0.3137, 0.3286], ["O", 0.8863, 0.2945, 0.1193], ["O", 0.0262, 0.8079, 0.3032], ["Al", 0.8734, 0.0761, 0.76], ["B", 0.9873, 0.3077, 0.0586], ["O", 0.058, 0.4077, 0.068], ["Al", 0.8449, 0.5305, 0.3891], ["Al", 0.9755, 0.8693, 0.6214], ["Al", 0.2569, 0.9019, 0.6774], ["O", 0.4778, 0.5543, 0.9325], ["O", 0.8859, 0.7545, 0.1102], ["O", 0.5181, 0.3831, 0.5639], ["O", 0.7229, 0.5244, 0.5137], ["B", 0.5086, 0.6378, 0.845], ["O", 0.8363, 0.692, 0.4193], ["O", 0.9416, 0.7191, 0.6157], ["Al", 0.0949, 0.4837, 0.8879], ["Al", 0.8573, 0.3266, 0.608], ["O", 0.3412, 0.0373, 0.7121], ["Al", 0.8929, 0.8354, 0.3783], ["Al", 0.3175, 0.0299, 0.4331], ["O", 0.3145, 0.2505, 0.7045], ["O", 0.6015, 0.0593, 0.1347], ["O", 0.3588, 0.6966, 0.1324], ["Al", 0.8642, 0.0679, 0.2202], ["O", 0.2964, 0.4503, 0.5532], ["O", 0.6556, 0.417, 0.8875], ["O", 0.751, 0.4256, 0.3251], ["O", 0.7479, 0.2679, 0.5251], ["O", 0.1157, 0.9408, 0.9965], ["O", 0.9586, 0.7482, 0.868], ["O", 0.1127, 0.306, 0.5955], ["O", 0.7423, 0.13, 0.8119], ["Al", 0.5865, 0.084, 0.8254], ["Al", 0.0676, 0.3704, 0.4555], ["Al", 0.2977, 0.4516, 0.3976], ["O", 0.4984, 0.9763, 0.9179], ["Al", 0.1313, 0.905, 0.3931], ["O", 0.163, 0.3493, 0.8458], ["O", 0.7487, 0.5876, 0.9644], ["O", 0.0996, 0.8762, 0.7158], ["O", 0.8104, 0.921, 0.2714], ["O", 0.2916, 0.8711, 0.8493], ["O", 0.0351, 0.2139, 0.9918], ["O", 0.9617, 0.0148, 0.8695], ["Al", 0.4308, 0.5014, 0.6235], ["Al", 0.5752, 0.2076, 0.0806], ["O", 0.0578, 0.2969, 0.3152], ["O", 0.177, 0.0675, 0.3653], ["Al", 0.7848, 0.6573, 0.5787], ["Al", 0.967, 0.6243, 0.7472], ["Al", 0.4481, 0.2051, 0.3372], ["Al", 0.4739, 0.98, 0.1783], ["Al", 0.0025, 0.6993, 0.2011], ["Al", 0.5032, 0.6883, 0.1945], ["O", 0.5448, 0.8367, 0.1348], ["O", 0.6572, 0.3414, 0.1093]]}, "run_times": ["r²SCAN and HSE06 on the channel's crystal in our DFT code (8 atoms): 8 s on 16 vCPUs (Intel Xeon).", "melt and quench of the insulator on the channel with PET-MAD, 10 runs (300 atoms): 664 to 3,143 s each on 16 vCPUs (AMD EPYC, Intel Xeon).", "r²SCAN relaxation of the stack in our DFT code, 10 runs (396 atoms): 184 to 612 s each on 16 vCPUs (Intel Xeon).", "melt, quench and vibrations of the glass with PET-MAD, on its energy's gradient, 6 runs (125 atoms): 2,302 to 2,763 s each on 4 vCPUs (Intel Xeon).", "r²SCAN relaxation of the glass in our DFT code, 6 runs (125 atoms): 139 to 656 s each on 16 vCPUs (AMD EPYC).", "levels of the glass in our DFT code, once with HSE06 and twice with dielectric-dependent PBE0, 6 runs (125 atoms): 129 to 188 s each on 16 vCPUs (AMD EPYC)."]}